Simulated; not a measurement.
{"formula": "Li2PdO2", "space_group": "Immm", "property": "Seebeck coefficient against doping and temperature", "of": {"carriers": "holes"}, "method": {"name": "Boltzmann equation at a constant relaxation time, on r²SCAN's bands with spin–orbit coupling", "program": "The DFT code and BoltzTraP2 26.3.1", "known_error": "In our only tests with gaps over 1 eV in r²SCAN, on three oxides and TiCoSb, whose gaps reach 2.2 eV, it fell short of all 14 measured coefficients, typically by a third."}, "notes": ["BoltzTraP2 interpolated the bands from 476 k-points that symmetry leaves distinct, and misses further points near the edges by about 1 meV.", "Each mass is that of one parabolic band with as many holes and the same conductivity or Seebeck coefficient.", "The values without an axis are for grains of all orientations side by side.", "While one sign of carrier conducts, the coefficient depends on how the relaxation time changes with energy, and not on its length. The second set of values has scattering in proportion to the density of states, which in doped crystals missed measurements by more, nearly always falling short, and sometimes had the wrong sign.", "Doping only moves the Fermi level in the static crystal's bands, which is crude at 10²¹ per cm³. Phonon drag and polarons are left out, and whether the crystal can be so doped or so heated isn't calculated.", "The remaining notes are on the crystal's structure and ground state.", "In our tests on compounds of Rh, Ir, Pd, Pt or Au with oxygen or a halogen, the gap in r²SCAN was typically 30 to 50% narrower than HSE06's, which may itself be too wide."], "caution": "Some of these results are doubtful; see the notes after them.", "structure": {"cell": {"a": 2.991, "b": 3.743, "c": 9.203}, "sites": [["Li", "4i", 0, 0, 0.2992], ["Pd", "2a", 0, 0, 0], ["O", "4j", 0.5, 0, 0.1509]], "relaxed_in": "r²SCAN", "starting_structure": "a measured one from the Crystallography Open Database"}, "values": {"net_doping_per_cm3": [1e+18, 1e+19, 1e+20, 1e+21], "seebeck_coefficient_microvolt_per_K": {"300 K": [737, 539, 342, 158], "600 K": [820, 621, 423, 230], "900 K": [860, 668, 470, 274]}, "seebeck_coefficient_with_scattering_by_density_of_states_microvolt_per_K": {"300 K": [683, 485, 290, 117], "600 K": [773, 574, 377, 187], "900 K": [791, 622, 424, 229]}, "seebeck_coefficient_by_axis_microvolt_per_K": {"a": {"300 K": [736, 538, 342, 160], "600 K": [826, 628, 430, 237], "900 K": [866, 674, 476, 279]}, "b": {"300 K": [794, 596, 396, 188], "600 K": [840, 642, 443, 243], "900 K": [884, 688, 490, 293]}, "c": {"300 K": [715, 517, 320, 135], "600 K": [791, 593, 395, 201], "900 K": [825, 637, 438, 243]}}, "conductivity_over_relaxation_time_1e18_per_ohm_m_s": {"300 K": [0.011, 0.11, 1.1, 11], "600 K": [0.01, 0.1, 1.0, 9.8], "900 K": [0.009, 0.09, 0.89, 8.7]}, "conductivity_over_relaxation_time_by_axis_1e18_per_ohm_m_s": {"a": {"300 K": [0.02, 0.2, 2.0, 19], "600 K": [0.018, 0.18, 1.8, 18], "900 K": [0.017, 0.17, 1.7, 16]}, "b": {"300 K": [0.0039, 0.039, 0.41, 5.0], "600 K": [0.0047, 0.047, 0.48, 4.9], "900 K": [0.0046, 0.046, 0.46, 4.6]}, "c": {"300 K": [0.01, 0.1, 1.0, 8.8], "600 K": [0.0074, 0.074, 0.73, 6.8], "900 K": [0.0057, 0.057, 0.57, 5.3]}}, "undoped_seebeck_coefficient_microvolt_per_K": {"900 K": -407}, "undoped_seebeck_coefficient_with_scattering_by_density_of_states_microvolt_per_K": {"900 K": -812}, "undoped_seebeck_coefficient_by_axis_microvolt_per_K": {"a": {"900 K": -367}, "b": {"900 K": 91}, "c": {"900 K": -624}}, "undoped_conductivity_over_relaxation_time_1e18_per_ohm_m_s": {"900 K": 0.0011}, "undoped_conductivity_over_relaxation_time_by_axis_1e18_per_ohm_m_s": {"a": {"900 K": 0.0019}, "b": {"900 K": 0.0003}, "c": {"900 K": 0.001}}, "undoped_carriers_of_each_sign_per_cm3": {"900 K": 3.4e+16}, "fermi_level_below_the_valence_band_top_eV": {"300 K": [-0.16, -0.1, -0.04, 0.04], "600 K": [-0.37, -0.25, -0.13, 0.0], "900 K": [-0.61, -0.43, -0.25, -0.06]}, "conductivity_mass_in_electron_masses": {"300 K": [2.5, 2.5, 2.5, 2.6], "600 K": [2.8, 2.8, 2.8, 2.9], "900 K": [3.1, 3.1, 3.2, 3.2]}, "seebeck_mass_in_electron_masses": {"300 K": [6.6, 6.6, 6.6, 6.6], "600 K": [6.3, 6.3, 6.2, 6.2], "900 K": [6.0, 6.0, 6.0, 5.9]}, "highest_power_factor_over_relaxation_time_1e10_W_per_m_K2_s": {"300 K": 27, "600 K": 52, "900 K": 66}, "doping_at_that_power_factor_per_cm3": {"300 K": 1e+21, "600 K": 1e+21, "900 K": 1e+21}, "seebeck_coefficient_at_that_power_factor_microvolt_per_K": {"300 K": 158, "600 K": 230, "900 K": 274}, "gap_of_these_bands_eV": 1.61}, "ground_state": {"method": "r²SCAN", "program": "dft", "energy_above_hull_meV_per_atom": 0, "magnetic_order": "none"}, "notes_on_the_results": {"notes": ["The bands have a gap of 1.61 eV, against a gap of 1.61 eV without spin–orbit coupling.", "Within 0.3 eV of their top, the valence bands have maxima at the zone-boundary point k = (0, 0, 1) (one valley), at the zone-boundary point k = (0.5, 0.5, 0) (2 valleys, 0.02 eV lower) and at the zone-boundary point k = (0.5, 0.5, 0.5) (2 valleys, 0.22 eV lower). Here k is in the reciprocal axes of the conventional cell. Valleys with a barrier of under 15 meV between them count as one.", "At 900 K and light doping, the undoped crystal's own electrons and holes shrink the second set's values, which then hang on the gap.", "The undoped values hang on the gap, and the coefficient above all on the assumption that electrons and holes have the same relaxation time. At 900 K they hold only for a perfect crystal, since a real one's defects can outnumber so few carriers. At 900 K the coefficient can be tens of μV/K off, since the sums count no state over 18 kT from the Fermi level. At 300 and 600 K the gap is too wide for the sums to give them.", "The highest power factor is sought among the dopings of 10¹⁷ to 10²¹ per cm³ that give the coefficient the carriers' own sign, and leave the Fermi level within 0.5 eV of the gap. At 300, 600 and 900 K it is still rising at one of those limits."]}, "run_times": {"this_property": ["r²SCAN+SOC single point with band energies, 2 runs (5 atoms, 200 k-points): 11 s (bands at 149 k-points) and 11 s (bands at 287 k-points) on 16 vCPUs (Intel Xeon).", "r²SCAN+SOC single point with band energies (5 atoms, 200 k-points, bands at 80 k-points): 17 s on 4 vCPUs (Intel Xeon).", "BoltzTraP2, band interpolation and Boltzmann transport (5 atoms, 5 bands, 476 irreducible k-points): 8 s on 4 vCPUs (AMD EPYC).", "BoltzTraP2, band interpolation and search for valleys (5 atoms, 5 bands, 476 irreducible k-points): 11 s on 4 vCPUs (AMD EPYC).", "Together these used 8.3 vCPU-minutes."]}}